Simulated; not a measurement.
{"formula": "Cu2SiSeS2", "space_group": "Imm2", "property": "point defect", "of": {"defect": "F on Se's site"}, "method": {"name": "HSE06 supercell at one k-point, with the atoms held where r²SCAN left them after a search in PBEsol, and corrected for its size", "program": "VASP 6.6.1, with our DFT code for the band gap and the permittivities, our DFT code for the step to the valence-band top, and pydefect 0.10.1 for the correction", "known_error": "Twenty donors' levels were 0.13 eV from measured ones on average, but the eight deeper than 0.1 eV were 0.3 off and the worst 1.2. Any check of this hybrid's levels against measurement, here or in the notes, used r²SCAN's step from the supercell's highest filled level to the valence-band top. None was repeated with the hybrid's own step, which is used here. That step is calculated in our DFT code, and is taken to be the same in VASP."}, "notes": ["Charges from +1 to −1 were calculated, in a supercell of 54 atoms whose images lie 11.1 Å apart. There, at one mean-value k-point, away from Γ, VASP relaxed nine defect structures with PBEsol, and then, with r²SCAN, the best at each charge that the defect held. A relaxation stops, often at its first step in the second functional, once it is predicted to gain under 4 meV more in the first or 8 meV in the second, and that gain is counted. One that runs out of steps may have up to 50 meV left. The size correction (after Kumagai and Oba) uses a static permittivity of 9.8 to 12.5 by axis.", "Only the nearest neighbours are listed, so longer bonds may be left out.", "The remaining notes are on the crystal's structure and ground state.", "r²SCAN puts Cu's and Ag's filled d levels too high, so such a compound's gap is typically 0.6 to 1.1 eV too narrow, and can close."], "caution": "Some of these results are doubtful; see the notes after them.", "values": {"host_band_gap_eV": 1.26, "stable_charges": [1, -1], "transition_levels": [{"charges": "+1/-1", "above_valence_band_eV": 0.48, "below_conduction_band_eV": 0.79}]}, "structure": {"cell": {"a": 3.745, "b": 11.056, "c": 5.371}, "sites": [["Cu", "4d", 0, 0.3252, 0], ["Si", "2a", 0, 0, 0.0602], ["Se", "2b", 0, 0.5, 0.2856], ["S", "4d", 0, 0.1631, 0.2632]], "relaxed_in": "r²SCAN", "starting_structure": "a calculated one, made by putting other elements into a structure from the Materials Project or the Crystallography Open Database and relaxing it with the learned potential PET-OMat"}, "ground_state": {"method": "r²SCAN", "program": "our DFT code", "energy_above_hull_meV_per_atom": 5, "magnetic_order": "none"}, "notes_on_the_results": {"notes": ["VASP then ran HSE06 on three of the defect's structures and on the perfect cell, with the atoms held. Those are the states that were stable in r²SCAN or might become so, and the hybrid hasn't tested any other charge. The valence-band top is the perfect cell's highest level, moved by HSE06's own step from its k-point to the true top, and the gap of 1.3 eV is HSE06's by our DFT code. The step from the perfect cell's highest filled level to the valence-band top is 0.32 eV, by two HSE06 runs in our DFT code on r²SCAN's structures: the perfect supercell at its one k-point, and the crystal's own cell on a k-mesh. Having only one k-point shifts that level, usually downwards through the exact exchange, and counting the step from it cancels that error.", "As the Fermi level rises through the gap, the defect's charge goes from +1 to −1. (+1/−1) lies 0.48 eV above the valence-band top and 0.79 eV below the conduction-band bottom. It takes more than one electron at once (negative U), and there the charge 0 lies 0.23 eV higher.", "Counting from the valence-band top, the study from r²SCAN's energies, in the same gap, has (+1/−1) at 0.59 eV.", "At a charge of +1, it has 1 Si at 1.61 Å, where Se had 2 Si at 2.38 Å and 2 Cu at 2.47 Å (of which 2 Cu are now 3.30 to 3.38 Å away and 1 Si is now 3.66 Å away), and lies 0.8 Å off the site, and one Si atom has moved 0.9 Å away from the defect's site. At a charge of −1, it has 1 Si at 1.62 Å, where Se had 2 Si at 2.38 Å and 2 Cu at 2.47 Å (of which 2 Cu are now 3.09 to 3.21 Å away and 1 Si is now 3.20 Å away), and lies 1.0 Å off the site, and one Si atom has moved 1.0 Å towards the defect's site.", "Another form of this crystal is 5 meV per atom lower, so this one may be unstable to a distortion that this supercell can't hold."]}, "run_times": {"this_property": ["Our DFT code, r²SCAN single point (6 atoms, 72 k-points): 6 s on 4 vCPUs (Intel Xeon 6975P-C).", "Our DFT code, HSE06 single point with band energies (6 atoms, 135 k-points, bands at 1 k-point): 36 s on 16 vCPUs (AMD EPYC).", "Our DFT code, r²SCAN single point with band energies (6 atoms, 243 k-points, bands at 4 k-points): 10 s on 4 vCPUs (AMD EPYC).", "Our DFT code, r²SCAN DFPT Γ-point phonons, permittivity and Born charges with their ground state (6 atoms, 320 k-points, further k-points of its own for the field's response): 2.4 min on 4 vCPUs (Intel Xeon 6975P-C).", "pydefect, finite-size charge corrections, 10 runs: 2 to 3 s each on 4 vCPUs, summing to 22 s.", "Our DFT code, HSE06 single point of the perfect supercell for the step to the valence-band top (54 atoms, 1 k-point): 14 s on 16 vCPUs (Intel Xeon).", "Our DFT code, HSE06 single point with band edges for the step to the valence-band top (6 atoms, 175 k-points): 29 s on 16 vCPUs (Intel Xeon).", "Its runs, timed or not, include those on the perfect crystal, and the semilocal search for the defect's structures."]}}